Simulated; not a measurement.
{"formula": "Mn(AsF6)2", "space_group": "P-1", "property": "phonon spectrum", "method": {"name": "harmonic phonons by finite displacements in r²SCAN+U+rVV10", "program": "The DFT code for the forces and phonopy 4.13 for the interpolation, with our own scripts for the force constants and sums", "known_error": "In our tests of r²SCAN on magnetic insulators, mostly with a U, the highest optical frequency at Γ, without any longitudinal shift, was typically 1% from the measured one and at worst 35% (17 crystals), and the entropy, which lacks the spins' part, up to 22% too low (4)."}, "notes": ["The force constants are from frozen waves at 8 distinct wavevectors, on a superlattice that is at least 9 Å across.", "The LO–TO splitting is from Born charges and ε∞ found by perturbation theory with PBEsol+U, on the crystal as relaxed in PBEsol+U, with a U of 3.9 eV on Mn, so the longitudinal modes and the highest frequency are less sure than the rest.", "The optical frequencies at Γ are without the shift of the longitudinal modes.", "The sums over the modes are given whether or not the crystal survives to each temperature, and leave out anharmonicity, thermal expansion and the spins' part.", "An instability between the calculated wavevectors could be missed, as could a weak one to a uniform strain.", "The Debye temperature is that of a Debye spectrum with the same mean frequency, and can lie far from the usual one, which rests on the sound waves.", "The dispersion's lines are in the reciprocal axes of the conventional cell, and run from Γ up to the wave that doubles the primitive cell. A point with * is interpolated, which is least sure for the lowest branches, and can make a real mode imaginary. At ζ = 0 the longitudinal modes have their shift for that direction. On a superlattice under 10 Å across, a low mode with * can be off by half or more, as one was in our test of HfVGe. Here the interpolation may well make the lowest modes too soft.", "Wavevectors q are in the reciprocal axes of the conventional cell.", "The remaining notes are on the crystal's structure and ground state.", "In our tests on five chlorides and bromides, the gap in r²SCAN with a U was up to 1.5 eV too narrow. We have tested no fluoride, whose gap may be several eV too narrow.", "r²SCAN+U+rVV10 can choose the wrong magnetic order, or give one to a crystal that really has none."], "caution": "Some of these results are doubtful; see the notes after them.", "structure": {"cell": {"a": 4.878, "b": 5.328, "c": 8.355, "alpha": 74.46, "beta": 90.01, "gamma": 62.47}, "sites": [["Mn", "1a", 0, 0, 0], ["As", "2i", 0.2532, 0.5111, 0.7355], ["F", "2i", -0.0179, 0.7287, 0.5638], ["F", "2i", -0.0009, 0.7194, 0.8615], ["F", "2i", 0.0724, 0.2804, 0.7907], ["F", "2i", 0.4289, 0.7271, 0.714], ["F", "2i", 0.4888, 0.7264, 0.3593], ["F", "2i", 0.4906, 0.7249, 0.067]], "relaxed_in": "r²SCAN+U+rVV10 (U = 1.7 eV on Mn)", "starting_structure": "a guess, made by putting other elements into another crystal's structure, and relaxing or resizing it with learned potentials"}, "values": {"has_imaginary_modes": false, "highest_frequency_cm-1": 786, "optical_frequencies_at_gamma_cm-1": [70, 74, 85, 87, 96, 98, 127, 130, 165, 186, 188, 205, 241, 242, 252, 254, 259, 281, 345, 350, 354, 358, 360, 368, 368, 372, 382, 385, 392, 410, 482, 498, 499, 514, 600, 636, 720, 721, 729, 733, 748, 769], "highest_longitudinal_frequency_at_gamma_cm-1": 786, "frequencies_at_zone_boundary_cm-1": {"q = (0, 0, 1/2)": [28, 34, 49, 58, 70, 86, 88, 99, 103, 108, 127, 157, 186, 194, 221, 241, 244, 248, 259, 260, 284, 350, 353, 360, 360, 362, 364, 365, 377, 381, 386, 411, 417, 482, 498, 499, 514, 637, 638, 720, 721, 733, 733, 770, 773], "q = (0, 1/2, 1/2)": [42, 61, 67, 68, 72, 83, 89, 95, 100, 115, 131, 140, 183, 186, 215, 246, 249, 256, 261, 266, 280, 346, 348, 358, 358, 363, 365, 377, 382, 386, 396, 396, 418, 489, 493, 507, 562, 602, 609, 724, 728, 745, 749, 756, 769], "q = (0, 1/2, 0)": [49, 54, 61, 65, 83, 90, 92, 94, 102, 107, 124, 140, 180, 190, 225, 244, 248, 257, 259, 271, 279, 344, 348, 358, 360, 362, 363, 375, 379, 386, 395, 398, 421, 489, 493, 507, 560, 603, 609, 723, 727, 737, 745, 755, 782], "q = (1/2, 0, 0)": [51, 55, 65, 73, 78, 80, 87, 87, 95, 121, 129, 140, 182, 196, 214, 251, 253, 254, 256, 260, 272, 348, 350, 353, 357, 365, 369, 372, 381, 386, 402, 406, 410, 495, 499, 512, 538, 607, 614, 724, 727, 740, 741, 763, 768], "q = (1/2, 0, 1/2)": [52, 63, 66, 74, 74, 81, 84, 89, 101, 107, 129, 144, 185, 193, 216, 245, 253, 254, 256, 262, 276, 345, 349, 354, 357, 363, 367, 373, 378, 385, 398, 411, 412, 494, 498, 513, 541, 606, 615, 723, 727, 735, 743, 764, 768], "q = (1/2, 1/2, 1/2)": [55, 64, 66, 71, 72, 76, 88, 91, 102, 114, 119, 142, 182, 199, 216, 241, 251, 252, 258, 266, 274, 348, 350, 351, 356, 362, 364, 372, 380, 384, 395, 406, 423, 486, 494, 513, 567, 596, 615, 728, 733, 736, 739, 754, 770], "q = (1/2, 1/2, 0)": [58, 63, 64, 68, 71, 82, 83, 87, 104, 113, 131, 138, 180, 197, 215, 245, 250, 250, 257, 264, 275, 349, 350, 354, 357, 361, 364, 371, 380, 387, 400, 402, 420, 486, 494, 513, 570, 606, 606, 730, 735, 738, 741, 755, 760]}, "dispersion_cm-1": {"(ζ, 0, 0)": {"ζ = 0": [0, 0, 0, 71, 74, 86, 87, 96, 98, 127, 130, 165, 188, 205, 207, 242, 245, 254, 254, 259, 284, 347, 351, 354, 360, 368, 368, 368, 375, 382, 392, 410, 414, 482, 499, 512, 533, 601, 636, 720, 724, 733, 734, 769, 782], "ζ = 1/4*": [31, 41, 61, 62, 75, 80, 91, 98, 100, 123, 126, 147, 187, 200, 209, 244, 248, 253, 257, 268, 273, 347, 349, 356, 360, 363, 370, 373, 375, 382, 395, 408, 416, 488, 499, 513, 536, 602, 628, 722, 725, 736, 740, 761, 778], "ζ = 1/2": [51, 55, 65, 73, 78, 80, 87, 87, 95, 121, 129, 140, 182, 196, 214, 251, 253, 254, 256, 260, 272, 348, 350, 353, 357, 365, 369, 372, 381, 386, 402, 406, 410, 495, 499, 512, 538, 607, 614, 724, 727, 740, 741, 763, 768]}, "(0, ζ, 0)": {"ζ = 0": [0, 0, 0, 70, 74, 85, 87, 96, 100, 127, 130, 165, 187, 204, 212, 241, 242, 252, 254, 259, 293, 345, 352, 354, 360, 368, 368, 370, 382, 384, 391, 396, 410, 482, 499, 505, 537, 606, 636, 720, 723, 733, 738, 769, 782], "ζ = 1/4*": [33, 37, 55, 68, 72, 87, 91, 97, 101, 115, 128, 146, 188, 194, 221, 241, 245, 252, 257, 267, 287, 344, 349, 357, 360, 362, 367, 374, 380, 387, 392, 395, 415, 484, 498, 505, 547, 604, 625, 722, 726, 737, 739, 761, 782], "ζ = 1/2": [49, 54, 61, 65, 83, 90, 92, 94, 102, 107, 124, 140, 180, 190, 225, 244, 248, 257, 259, 271, 279, 344, 348, 358, 360, 362, 363, 375, 379, 386, 395, 398, 421, 489, 493, 507, 560, 603, 609, 723, 727, 737, 745, 755, 782]}, "(0, 0, ζ)": {"ζ = 0": [0, 0, 0, 72, 74, 85, 87, 96, 98, 127, 130, 165, 186, 188, 214, 241, 242, 254, 256, 259, 284, 350, 354, 356, 360, 362, 368, 368, 372, 382, 386, 410, 413, 482, 498, 499, 515, 636, 638, 720, 721, 733, 733, 769, 772], "ζ = 1/4*": [18, 23, 32, 64, 75, 84, 90, 94, 101, 119, 128, 161, 186, 191, 217, 241, 243, 252, 256, 260, 284, 350, 354, 358, 361, 362, 364, 367, 375, 381, 386, 410, 415, 482, 498, 499, 515, 637, 638, 720, 721, 733, 733, 770, 773], "ζ = 1/2": [28, 34, 49, 58, 70, 86, 88, 99, 103, 108, 127, 157, 186, 194, 221, 241, 244, 248, 259, 260, 284, 350, 353, 360, 360, 362, 364, 365, 377, 381, 386, 411, 417, 482, 498, 499, 514, 637, 638, 720, 721, 733, 733, 770, 773]}}, "density_of_states": {"bin_width_cm-1": 40, "percent_of_modes": [1, 10, 10, 5, 4, 3, 13, 0, 9, 14, 4, 0, 7, 2, 1, 4, 0, 0, 10, 3]}, "mean_frequency_cm-1": 342, "mean_frequency_by_element_cm-1": {"Mn": 191, "As": 346, "F": 354}, "debye_temperature_of_the_mean_frequency_K": 657, "widest_gap_cm-1": 78, "branch_groups": [{"branches": 12, "range_cm-1": [0, 165], "kinetic_energy_percent": {"F": 73, "As": 20}}, {"branches": 3, "range_cm-1": [180, 225], "kinetic_energy_percent": {"Mn": 48, "F": 48}}, {"branches": 6, "range_cm-1": [239, 293], "kinetic_energy_percent": {"F": 92}}, {"branches": 12, "range_cm-1": [343, 423], "kinetic_energy_percent": {"F": 82, "As": 16}}, {"branches": 4, "range_cm-1": [482, 570], "kinetic_energy_percent": {"F": 98}}, {"branches": 2, "range_cm-1": [596, 642], "kinetic_energy_percent": {"F": 90}}, {"branches": 6, "range_cm-1": [720, 786], "kinetic_energy_percent": {"F": 78, "As": 22}}], "zero_point_energy_meV_per_atom": 63.7, "vibrational_free_energy_meV_per_atom": {"50 K": 63, "100 K": 61, "200 K": 49, "298 K": 29, "600 K": -67, "1000 K": -249}, "vibrational_entropy_J_per_K_mol_atoms": {"50 K": 2.7, "100 K": 7.1, "200 K": 15.5, "298 K": 22.5, "600 K": 37.6, "1000 K": 49.7}, "isochoric_heat_capacity_J_per_K_mol_atoms": {"50 K": 4.4, "100 K": 8.9, "200 K": 15.6, "298 K": 19.3, "600 K": 23.2, "1000 K": 24.3}, "isochoric_specific_heat_at_298_K_J_per_g_K": 0.669, "mean_on_site_force_constant_N_per_m": {"Mn": 149, "As": 825, "F": 192}, "rms_displacement_along_one_axis_at_298_K_Å": null, "rms_displacement_along_one_axis_at_0_K_Å": null, "rms_displacement_by_axis_at_298_K_Å": null}, "ground_state": {"method": "r²SCAN+U+rVV10", "program": "dft", "energy_above_hull_meV_per_atom": 0, "magnetic_order": "antiferromagnetic"}, "notes_on_the_results": {"notes": ["No mode is imaginary at the wavevectors that were calculated. Between them the interpolation dips to 5i cm⁻¹ in a few modes, which is probably its own error.", "The zone's boundary is listed only where a wave doubles the cell. The softest mode there has 52% of its kinetic energy on F, 33% on As and 16% on Mn.", "The displacements are unsettled and may be far off, and the sums at 50 to 200 K are less sure than the rest, since they rest on the longest waves, which the interpolation makes too soft.", "The forces are those of its calculated antiferromagnetic order at 0 K."]}, "run_times": {"this_property": ["r²SCAN+U+rVV10 single point, 217 runs (spin-polarised): from 10 s (30 atoms, 48 k-points) to 79 s (60 atoms, 24 k-points) on 16 vCPUs, summing to 2.4 h.", "PBEsol+U single point (30 atoms, 30 k-points, spin-polarised): 8 s on 16 vCPUs (Intel Xeon).", "PBEsol+U relaxation, 3 runs (30 atoms, spin-polarised): from 13 s (24 k-points, 2 steps) to 54 s (30 k-points, 15 steps) on 16 vCPUs (Intel Xeon), summing to 1.7 min.", "PBEsol+U single point with band energies, 2 runs (30 atoms, 96 k-points, spin-polarised): 23 s (bands at 14 k-points) and 53 s (bands at 69 k-points) on 16 vCPUs.", "PBEsol+U DFPT permittivity and Born charges with their ground state (30 atoms, 24 k-points, further k-points of its own for the field's response, spin-polarised): 71 s on 16 vCPUs (Intel Xeon).", "phonopy, phonon spectrum and thermal properties from given force constants (15 atoms): 5 s on 4 vCPUs (AMD EPYC).", "phonopy, phonon density of states from given force constants (15 atoms): 2 s on 4 vCPUs (AMD EPYC).", "phonopy, phonon dispersion from given force constants (15 atoms): 2 s on 4 vCPUs (AMD EPYC).", "Together these used 39 vCPU-hours."]}}